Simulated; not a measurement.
{"title": "A matched pair for the selective deposition of Ru: Ru(dmbd)(CO)₃, with EtOH as the inhibitor, on TiN(100) and on Si₃N₄", "precursor": "Ru(dmbd)(CO)₃ [tricarbonyl(2,3-dimethylbutadiene)ruthenium]", "inhibitor": "EtOH [ethanol]", "co-reactant": "H₂ [hydrogen]", "series": ["Selective deposition: each precursor, after EtOH [ethanol], on two surfaces. The first is bare TiN(100), and the second is amorphous Si₃N₄ with 4.3 NH₂ and 4.3 NH per nm²", "Selective deposition: Ru(dmbd)(CO)₃ [tricarbonyl(2,3-dimethylbutadiene)ruthenium], after each inhibitor, on two surfaces. The first is bare TiN(100), and the second is amorphous Si₃N₄ with 4.3 NH₂ and 4.3 NH per nm²"], "method": "Plane-wave PAW DFT, on periodic slabs. Learned potentials quenched any glass and proposed the poses and paths, and r²SCAN+rVV10 refined the lowest, so it gives the structures, bond lengths and charges. The other functionals' energies are single points on those structures, with hybrids only where the slab has a gap. A lower pose or path may exist, and only a few sorts of first reaction were searched. On a layer those were up to three sorts at what is left of the surface, and one attack on the inhibitor.", "known_errors": "Such calculations failed our test of whether they predict a measured selectivity. A kinetic rule, which we fixed beforehand, turned their energies into a call of growth on one surface, on the other, or with no selectivity. It was right for 22 of 50 published cases (44%), where always saying “no selectivity” is right for 25. Of the 25 selective cases it got 6 and had 3 backwards, and it called 9 of the other 25 selective. Where all the functionals agreed it was right for 19 of 38. On 24 further cases it got 11, as does that same guess. This tests the slabs, the energies and that rule together, and says nothing of any one energy's accuracy. The simpler comparisons of rates that are given here weren't tested themselves, and neither they nor the methods' agreement should be read as a forecast of whether or where a film grows. Each surface is one small, ideal patch, which is taken to stay as it is. A rate is that of the most reactive site that was found, however scarce, so a face with few such sites can seem as reactive as one with many. Steps, grain boundaries, dirt, later reactions, the precursor's decomposition in the gas and the growth of nuclei are left out, so a ratio of first steps' rates isn't a film's selectivity. This method's transition states missed our check against measurements: r²SCAN+rVV10 put 18 of 19, mostly of small molecules on silicon and metals, lower against the gas than experiments do, and was off by 0.38 eV on average (76% of their mean size, or 3.7 decades in a rate at 250 °C), and rev-vdW-DF2 by 0.30 eV (59%). A second check judged r²SCAN+rVV10's mean errors by pass marks that we fixed beforehand. Its measurements are mostly of small molecules, and its desorptions mostly of weakly bound ones, near 200 K. The 55 free-energy barriers to desorption from metals were 22% off, mostly too high, which passes, but is no better than guessing one value for all (rev-vdW-DF2 was 30% off, mostly too low, and misses). Without Au and Ag r²SCAN+rVV10's error is 32%, which would miss. The 31 on bare oxides and graphite were 18% off, which passes (rev-vdW-DF2 was 29% off, and misses). The 20 prefactors of desorption were 1.5 decades off, mostly too high, which only just passes, but is no better than guessing one value for all. The 16 free-energy barriers to a first reaction on metals were 26% off, mostly too low, which misses (rev-vdW-DF2 was 26% off, mostly too low, and misses). The 14 free-energy barriers to a layer's decomposition on metals were 51% off, mostly too high, which misses, and is no better than guessing one value for all (rev-vdW-DF2 was 50% off, and misses). The worst was four times too high, in a perfect layer that left its fragments no free site, and 3 more layers gave no value. The 10 chances that a precursor reacts at a collision were 4.2 decades off, too high in 8, which misses, and is no better than guessing one value for all (rev-vdW-DF2 was 4.0 decades off, too high in 8, and misses). About half of those references are our estimates from the dose that saturates a face, whereas the calculation is for its best site. The 12 chances that H₂ or CH₄ reacts at a collision with a metal were 1.6 decades off, too high in 12, which passes (rev-vdW-DF2 was 1.0 decades off, too high in 10, and passes). The 43 full layers' densities were 27% off, which misses. On metals the outcome was right for 42 of 43 molecules that react on heating, and 18 of 27 that leave whole, which misses. Another 5 of its slowest cases hadn't ended. No rate was checked for a precursor of Mo, Ru or Hf, on a native oxide, or for any precursor on a layer. The Si₃N₄ slab isn't in its lowest form. The values here count from the slab as it was prepared, unless they say otherwise.", "definitions": "Energies are electronic ones, in eV, with no zero-point term. A binding energy, a top and a reaction energy count from the surface and the molecule apart, and are negative where they lie lower. A reaction's top is its highest saddle, or what stands in for one, and its products may lie higher still. Its barrier is that top above the whole molecule's bound state, as it's given. No barrier was searched between that state and the gas or a path's start, so the desorption barrier is taken as the binding's size. A reaction's values are those of the site where its path was followed, and its product may lie lower at another. A table of the fastest reaction's rates takes each method's own fastest at each temperature. But on a layer each reaction's way in from the gas was followed too, and gives the top where it's the harder step. A layer's loss counts from the intact layer, with any co-reactant apart. It's that of one of the better-held molecules, so a weaker one may go sooner, and the last ones later. A method that has no value for it is given r²SCAN+rVV10's in the fates. Those and the uptakes are a freshly dosed layer's, before any co-reactant. A star marks what is bound to the surface, and ·H a molecule or ligand that has taken up a hydrogen.", "rates": {"about": "Rates are by transition-state theory, from each named method's energies on r²SCAN+rVV10's structures, with a value for each temperature. The spread is the range of the methods' logarithms. rev-vdW-DF2 and optB88-vdW are close kin, so their agreement shows little. Gases are ideal, with their translation, rigid rotation, symmetry number and spin. Calculated vibrations are r²SCAN+rVV10's harmonic ones, of the whole molecule and of the surface's light atoms that it engages. A small imaginary one counts as real, and any under 50 cm⁻¹ is raised to that. Vibrations from the clean face are r²SCAN+rVV10's harmonic ones for the same sort of state without the inhibitor, so they leave out any entropy that crowding takes. Estimated vibrations come from a rule of ours, which turns a gas's rigid motions into soft vibrations and is fitted to calculated ones, so their prefactors are only typical ones. On 919 calculated states, most of them outside that fit, it misses the free energy's thermal part by 12% on average (about 13-fold in a rate at 280 °C), and by far more with bulky ligands, so it's shifted to match a like calculated state where there is one. For a bulky precursor that is bonded or reacting on an insulator's layer, that shift instead comes from fits of ours to how tightly its structure is held, made on about 4,000 calculated states. With each face left out in turn, they miss those states' thermal part by 5% on average (about threefold in a rate at 250 °C). They're less sure in the most crowded states, and at a top that is no saddle. On a conductor's layer the same fits are used, and are less sure, since they were made on insulators. They're corrected there by half of their mean miss on the clean face, for that precursor or else for others. Every site is taken to cover 0.2 nm², to match the calculated one, to ignore its neighbours and to trap each molecule that strikes it while it's empty. Desorption follows from that by detailed balance. “At once” marks a constant over kT/h, about 10¹³ s⁻¹, where this theory fails and no spread is given. A reaction's rate is how fast an unreacted site is converted for good, if that were its only reaction. A product can fall back until its by-product leaves, or until a further step uses it up, which is assumed to take a second. Only the time that a site spends unreacted is counted, so a rate can exceed that step's. A layer's group that leaves as a molecule counts as lost only once it's in the gas. An H atom that splits off an arriving molecule on a metal is assumed not to return. The rate includes the wait for a molecule, so it can't exceed the collisions, and methods that all reach that limit may still differ on the barrier. Tunnelling, other conformers and a weakly bound molecule's free gliding are left out, so the spread isn't the whole error. These are single steps on an ideal face, and not rates of growth.", "celsius": [150, 250, 350], "pressures_Pa": {"precursor": 10, "inhibitor": 100, "co-reactant": 100}}, "surfaces": {"TiN(100)": {"is": "bare TiN(100)", "work_function_eV": {"r²SCAN+rVV10": 2.79}}, "Si₃N₄": {"is": "amorphous Si₃N₄ with 4.3 NH₂ and 4.3 NH per nm²", "note": "This is one patch of 1.2 nm² of one glass, whose sites differ from each other and from other patches'. Its top has tetrahedra that share an edge, which may be unusually reactive.", "slab's_band_edges_from_the_vacuum_eV": {"r²SCAN+rVV10": {"highest_filled": -4.53, "lowest_empty": -0.76}, "HSE06-D3(BJ)": {"highest_filled": -5.15, "lowest_empty": -0.75}}}}, "precursor_on_the_clean_surfaces": {"TiN(100)": {"cell": "1.16 nm², 104 atoms before the gas, 3×3 k-points and 540 eV", "whole_molecule": {"held_by": "3 bonds between its O and the face's Ti and 4 bonds between its C and the face's Ti", "shortest_distances_Å": {"its O to the face's Ti": 2.14, "its C to the face's Ti": 2.27}, "its_most_stretched_bond": "C–O, by 6%", "bader_charge_of_the_bound_molecule_e": -1.29, "binding_energy_eV": {"r²SCAN+rVV10": -1.79, "rev-vdW-DF2": -1.26, "optB88-vdW": -1.52, "spread": "0.53 eV (30%)"}, "vibrations": "calculated", "desorption": {"log10_prefactor_per_second_at_250_C": 20.4, "log10_rate_constant_per_second": {"r²SCAN+rVV10": [-0.4, 3.6, 6.3], "rev-vdW-DF2": [5.9, 8.7, 10.6], "optB88-vdW": [2.8, 6.2, 8.5], "spread": [6.3, 5.1, 4.3]}}}, "fastest_reaction_by_r²SCAN+rVV10_at_250_C": {"equation": "Ru(dmbd)(CO)₃ → Ru(CO)₃* + dmbd*", "doubts": ["Some of these results are doubtful; see the notes after them."], "sort": "scission of its Ru–dmbd bond", "lengths_at_its_top_Å": {"Ru–C, parting": 4.35}, "bader_charge_of_the_gas's_atoms_at_its_end_e": -1.04, "barrier_eV": {"rev-vdW-DF2": 0.77, "optB88-vdW": 0.6}, "vibrations": "calculated and estimated", "log10_prefactor_per_second_at_250_C": 13.1, "notes_on_the_results": {"doubts": ["A constrained structure stands in for its transition state, so its rate is rough.", "On its path the molecule comes near its periodic image, so the values include that contact."]}}, "other_reactions": [{"equation": "Ru(dmbd)(CO)₃ → RuC₉H₁₀O₃*, with new covalent bonds", "notes_on_the_results": {"doubts": ["At 250 °C its product mostly falls back."]}}, {"equation": "Ru(dmbd)(CO)₃ → Ru(dmbd)(CO)₂* + CO*", "doubts": ["Some of these results are doubtful; see the notes after them."], "notes_on_the_results": {"doubts": ["At 250 °C its product mostly falls back.", "Its reaction energy is that of a lower form of the product, to which no way was calculated."]}}]}, "Si₃N₄": {"cell": "1.16 nm², 105 atoms before the gas, 1×1 k-points and 540 eV", "doubts": ["Some of these results are doubtful; see the notes after them."], "whole_molecule": {"held_by": "no bond or hydrogen bond, going by distances", "shortest_distances_Å": {"its C to the face's H": 2.4}, "bader_charge_of_the_bound_molecule_e": -0.02, "binding_energy_eV": {"r²SCAN+rVV10": -0.78, "rev-vdW-DF2": -0.67, "optB88-vdW": -0.92, "HSE06-D3(BJ)": -0.88, "ωB97M-V": -0.84, "spread": "0.25 eV (32%)"}, "vibrations": "calculated", "desorption": {"log10_prefactor_per_second_at_250_C": 17.9, "log10_rate_constant_per_second": {"r²SCAN+rVV10": [9.8, 11.4], "rev-vdW-DF2": [11.2, 12.5, "at once"], "optB88-vdW": [10.1, 11.3], "HSE06-D3(BJ)": [8.6, 10.4, 11.6], "ωB97M-V": [9.1, 10.8, 11.9]}}}, "fastest_reaction_by_r²SCAN+rVV10_at_250_C": {"equation": "Ru(dmbd)(CO)₃ → Ru(dmbd)(CO)₂* + CO", "sort": "loss of its CO to the gas", "lengths_at_its_top_Å": {"Ru–C, parting": 1.86, "Ru–N, forming": 2.95}, "barrier_eV": {"rev-vdW-DF2": 1.71, "optB88-vdW": 1.68, "HSE06-D3(BJ)": 1.92, "ωB97M-V": 2.08}, "reaction_energy_with_the_by_product_in_the_gas_eV": {"r²SCAN+rVV10": 0.2, "rev-vdW-DF2": 0.27, "optB88-vdW": 0.02, "HSE06-D3(BJ)": 0.03, "ωB97M-V": -0.07, "spread": "0.34 eV (170%)"}, "desorption_barrier_of_the_by_product_eV": {"r²SCAN+rVV10": 0.16, "rev-vdW-DF2": 0.13, "optB88-vdW": 0.21, "HSE06-D3(BJ)": 0.18, "ωB97M-V": 0.16, "spread": "0.08 eV (50%)"}, "vibrations": "calculated", "log10_prefactor_per_second_at_250_C": 13.6}, "other_reactions": [{"equation": "Ru(dmbd)(CO)₃ → RuC₉H₁₀O₃(NH₂)*, with what it took from the face in brackets"}, {"equation": "N–H* + Ru(dmbd)(CO)₃ → N–Ru(CO)₃(dmbd·H)*", "notes_on_the_results": {"doubts": ["At 250 °C its product mostly falls back.", "A path with a saddle 0.88 eV lower was passed over, for its poorer product or its other stages."]}}], "notes_on_the_results": {"doubts": ["D3's coefficients for Ru switch near these structures, by a step of about 0.09 eV for each such atom, so HSE06-D3(BJ)'s values are less sure."]}}}, "inhibitor_on_the_clean_surfaces": {"TiN(100)": {"cell": "1.16 nm², 104 atoms before the gas, 3×3 k-points and 540 eV", "whole_molecule": {"held_by": "1 bond between its O and the face's Ti and 1 hydrogen bond between its H and the face's N", "shortest_distances_Å": {"its O to the face's Ti": 2.28, "its H to the face's N": 2.18}, "bader_charge_of_the_bound_molecule_e": -0.03, "binding_energy_eV": {"r²SCAN+rVV10": -0.9, "rev-vdW-DF2": -0.77, "optB88-vdW": -0.86, "spread": "0.13 eV (14%)"}, "vibrations": "calculated", "desorption": {"log10_prefactor_per_second_at_250_C": 16.7, "log10_rate_constant_per_second": {"r²SCAN+rVV10": [7.2, 9.0, 10.2], "rev-vdW-DF2": [8.7, 10.2, 11.2], "optB88-vdW": [7.6, 9.4]}}}, "fastest_reaction_by_r²SCAN+rVV10_at_250_C": {"equation": "EtOH → OEt* + H*, by O–H scission, with the H going to the face's N", "doubts": ["Some of these results are doubtful; see the notes after them."], "sort": "scission of its O–H bond at the face's N", "lengths_at_its_top_Å": {"O–H, parting": 1.27, "H–N, forming": 1.26}, "bader_charge_of_the_gas's_atoms_at_its_end_e": -0.27, "barrier_eV": {"r²SCAN+rVV10": 0.35, "rev-vdW-DF2": 0.37, "optB88-vdW": 0.4, "spread": "0.05 eV (14%)"}, "top_eV": {"r²SCAN+rVV10": -0.55, "rev-vdW-DF2": -0.4, "optB88-vdW": -0.46, "spread": "0.15 eV (27%)"}, "vibrations": "calculated", "log10_prefactor_per_second_at_250_C": 12.6, "notes_on_the_results": {"doubts": ["By r²SCAN+rVV10 at 250 °C its H could return within a second, so its rate holds only if that H is carried off."]}}, "other_reactions": [{"equation": "EtOH → C₂H₅O* + H*, by C–H scission, with the H going to the face's N", "notes_on_the_results": {"doubts": ["At 250 °C its product mostly falls back."]}}, {"equation": "EtOH → C₂H₅O* + H*, by C–H scission, on the face's metal atoms"}]}, "Si₃N₄": {"cell": "1.16 nm², 105 atoms before the gas, 1×1 k-points and 540 eV", "whole_molecule": {"held_by": "1 hydrogen bond between its H and the face's N and 2 hydrogen bonds between its O and the face's H", "shortest_distances_Å": {"its H to the face's N": 1.91, "its O to the face's H": 2.01}, "bader_charge_of_the_bound_molecule_e": -0.04, "binding_energy_eV": {"r²SCAN+rVV10": -0.88, "rev-vdW-DF2": -0.81, "optB88-vdW": -0.9, "HSE06-D3(BJ)": -0.88, "ωB97M-V": -0.84, "spread": "0.09 eV (10%)"}, "vibrations": "calculated", "desorption": {"log10_prefactor_per_second_at_250_C": 16.6, "log10_rate_constant_per_second": {"r²SCAN+rVV10": [7.3, 9.1, 10.3], "rev-vdW-DF2": [8.1, 10.8], "optB88-vdW": [7.1, 8.9, 10.1], "HSE06-D3(BJ)": [7.4, 9.1, 10.3], "ωB97M-V": [7.8, 9.5, 10.6]}}}, "fastest_reaction_by_r²SCAN+rVV10_at_250_C": {"equation": "EtOH → OEt* + H*, by O–H scission, opening one of the face's Si–N bonds", "doubts": ["Some of these results are doubtful; see the notes after them."], "sort": "scission of its O–H bond", "lengths_at_its_top_Å": {"O–H, parting": 1.87, "N–Si, parting": 1.9, "H–N, forming": 1.02, "O–Si, forming": 2.41}, "bader_charge_of_the_gas's_atoms_at_its_end_e": -0.49, "barrier_eV": {"r²SCAN+rVV10": 1.29, "rev-vdW-DF2": 1.23, "optB88-vdW": 1.26, "HSE06-D3(BJ)": 1.37, "ωB97M-V": 1.35, "spread": "0.14 eV (11%)"}, "top_eV": {"r²SCAN+rVV10": 0.41, "rev-vdW-DF2": 0.42, "optB88-vdW": 0.36, "HSE06-D3(BJ)": 0.49, "ωB97M-V": 0.51, "spread": "0.15 eV (37%)"}, "vibrations": "calculated", "log10_prefactor_per_second_at_250_C": 11.8, "notes_on_the_results": {"doubts": ["Its reaction energy is that of a lower form of the product, to which no way was calculated."]}}, "other_reactions": [{"equation": "NH₂* + EtOH → OEt* + NH₃"}]}}, "inhibitor_layers": {"TiN(100)": {"form": "a layer of C₂H₅O from EtOH, held by O–Ti bonds (EtOH → C₂H₅O* + ½ H₂)", "molecules_in_the_cell": 12, "molecules_per_nm2": 6.7, "bonds_to_the_face": {"O–Ti": {"for_each_molecule": 1.0, "mean_Å": 1.82}}, "share_of_the_face_hidden_from_above": 0.98, "widest_opening_from_above_Å": 0.5, "widest_opening_with_one_missing_Å": 2.6, "energy_of_adding_the_first_eV": {"r²SCAN+rVV10": -1.43, "rev-vdW-DF2": -1.22, "optB88-vdW": -1.38, "spread": "0.21 eV (15%)"}, "loss_by_heat": {"equation": "C₂H₅O* → C₂H₅* + O*", "doubts": ["Some of these results are doubtful; see the notes after them."], "top_eV": {"r²SCAN+rVV10": 1.98, "rev-vdW-DF2": 2.0, "optB88-vdW": 1.9, "spread": "0.10 eV (5%)"}, "reaction_energy_eV": {"r²SCAN+rVV10": 0.72, "rev-vdW-DF2": 0.97, "optB88-vdW": 0.84, "spread": "0.25 eV (35%)"}, "vibrations": "calculated and estimated", "log10_rate_of_crossing_its_top_per_molecule_per_second": {"r²SCAN+rVV10": [-9.0, -4.7, -1.7], "rev-vdW-DF2": [-9.2, -4.8, -1.8], "optB88-vdW": [-8.1, -3.9, -1.1], "spread": [1.1, 0.9, 0.7]}, "notes_on_the_results": {"doubts": ["By r²SCAN+rVV10 at 250 °C its product mostly falls back, so its rate of crossing is an upper limit on its decomposing by this path.", "In C₂H₅O* → C₂H₅* + O* nothing was followed to the gas. Its products lie where the path ended, which may be far above their lowest places. So the molecule may decompose nearly as fast as it crosses that top."]}}, "loss_by_H₂": {"equation": "C₂H₅O* + H₂ → EtOH + H*", "top_eV": {"r²SCAN+rVV10": 0.44, "rev-vdW-DF2": 0.51, "optB88-vdW": 0.56, "spread": "0.12 eV (27%)"}, "note": "In r²SCAN+rVV10 its top is crossed far faster than this, and the rate is set by the escape of what leaves.", "reaction_energy_with_the_by_product_adsorbed_eV": {"r²SCAN+rVV10": 0.4, "rev-vdW-DF2": 0.48, "optB88-vdW": 0.53, "spread": "0.13 eV (32%)"}, "reaction_energy_with_the_by_product_in_the_gas_eV": {"r²SCAN+rVV10": 2.13, "rev-vdW-DF2": 2.01, "optB88-vdW": 2.23, "spread": "0.22 eV (10%)"}, "vibrations": "calculated", "log10_rate_per_molecule_per_second": {"rev-vdW-DF2": [-15.9, -11.3, -8.1], "optB88-vdW": [-18.5, -9.9]}}}, "Si₃N₄": {"form": "a layer of C₂H₅O and H from EtOH, held by O–Si bonds, in which each molecule has opened one of the face's own bonds (EtOH → C₂H₅O* + H*)", "doubts": ["Some of these results are doubtful; see the notes after them."], "molecules_in_the_cell": 2, "molecules_per_nm2": 1.7, "height_Å": 3.8, "bonds_to_the_face": {"O–Si": {"for_each_molecule": 1.0, "mean_Å": 1.65}}, "share_of_the_face_hidden_from_above": 0.34, "widest_opening_from_above_Å": 6.7, "widest_opening_with_one_missing_Å": 8.9, "energy_of_adding_the_first_eV": {"r²SCAN+rVV10": -1.98, "rev-vdW-DF2": -1.71, "optB88-vdW": -1.88, "HSE06-D3(BJ)": -1.9, "ωB97M-V": -1.98, "spread": "0.27 eV (14%)"}, "notes_on_the_results": {"doubts": ["By r²SCAN+rVV10 this form wouldn't be taken up in 100 s at 100 Pa and then stay for a second, between 100 and 300 °C, so the layer may not form.", "The layer that we call full hides 34% of the face, not counting the face's own groups, and has an opening 6.7 Å wide. One more molecule can be added, and only our criterion on its energy stops the layer there.", "Its first molecule's energy is -1.98 eV in r²SCAN+rVV10, where the separate calculation of its reactions on the clean face gave -1.26, at another site or in another pose or cell."]}}}, "precursor_on_a_full_layer": {"TiN(100)": {"not_searched": ["The clean face's reaction Ru(dmbd)(CO)₃ → RuC₉H₁₀O₃*, with new covalent bonds wasn't searched here."], "whole_molecule": {"held_by": "no bond or hydrogen bond, going by distances", "shortest_distances_Å": {"its H to an inhibitor's H": 2.15}, "height_of_its_Ru_above_the_undisturbed_layer's_highest_heavy_atom_Å": 3.8, "bader_charge_of_the_bound_molecule_e": -0.01, "binding_energy_eV": {"r²SCAN+rVV10": -0.44, "rev-vdW-DF2": -0.38, "optB88-vdW": -0.59, "spread": "0.21 eV (48%)"}, "vibrations": "estimated", "desorption": {"log10_rate_constant_per_second": {"r²SCAN+rVV10": ["at once", "at once", "at once"], "rev-vdW-DF2": ["at once", "at once", "at once"], "optB88-vdW": ["at once", "at once"]}}}, "fastest_reaction_by_r²SCAN+rVV10_at_250_C": {"equation": "Ru(dmbd)(CO)₃ → Ru(dmbd)(CO)₂* + CO*", "doubts": ["Some of these results are doubtful; see the notes after them."], "sort": "scission of its Ru–CO bond", "lengths_at_its_top_Å": {"Ru–C, parting": 3.3}, "barrier_eV": {"r²SCAN+rVV10": 2.01, "rev-vdW-DF2": 2.17, "optB88-vdW": 1.98, "spread": "0.19 eV (9%)"}, "reaction_energy_eV": {"r²SCAN+rVV10": 0.84, "rev-vdW-DF2": 1.07, "optB88-vdW": 0.72, "spread": "0.35 eV (42%)"}, "vibrations": "estimated", "log10_prefactor_per_second_at_250_C": 12.5, "notes_on_the_results": {"doubts": ["By r²SCAN+rVV10 at 250 °C its product mostly falls back, so its rate rests on the assumed further step, and would be higher if that is quicker.", "Its saddle wasn't followed down to the reactants and the products."]}}}, "Si₃N₄": "It wasn't calculated, since this layer isn't shown to stay at any of these temperatures, by any of the methods."}, "precursor_on_a_layer_with_one_molecule_missing": {"TiN(100)": {"not_searched": ["The clean face's reaction Ru(dmbd)(CO)₃ → RuC₉H₁₀O₃*, with new covalent bonds wasn't searched here."], "whole_molecule": {"held_by": "no bond or hydrogen bond, going by distances", "shortest_distances_Å": {"its C to an inhibitor's H": 2.69}, "height_of_its_Ru_above_the_undisturbed_layer's_highest_heavy_atom_Å": 2.3, "bader_charge_of_the_bound_molecule_e": -0.01, "binding_energy_eV": {"r²SCAN+rVV10": -0.63, "rev-vdW-DF2": -0.51, "optB88-vdW": -0.78, "spread": "0.27 eV (43%)"}, "vibrations": "estimated", "desorption": {"log10_rate_constant_per_second": {"r²SCAN+rVV10": [12.3, "at once", "at once"], "rev-vdW-DF2": ["at once", "at once", "at once"], "optB88-vdW": [12.0, 13.1]}}}, "fastest_reaction_by_r²SCAN+rVV10_at_250_C": {"equation": "Ru(dmbd)(CO)₃ → Ru(dmbd)(CO)₂* + CO*", "doubts": ["Some of these results are doubtful; see the notes after them."], "sort": "scission of its Ru–CO bond", "lengths_at_its_top_Å": {"Ru–C, parting": 2.83}, "barrier_eV": {"r²SCAN+rVV10": 1.79, "rev-vdW-DF2": 2.14, "optB88-vdW": 1.95, "spread": "0.35 eV (20%)"}, "top_eV": {"r²SCAN+rVV10": 1.17, "rev-vdW-DF2": 1.63, "optB88-vdW": 1.17, "spread": "0.46 eV (39%)"}, "reaction_energy_eV": {"r²SCAN+rVV10": 0.27, "rev-vdW-DF2": 0.46, "optB88-vdW": 0.15, "spread": "0.31 eV (115%)"}, "vibrations": "estimated", "log10_prefactor_per_second_at_250_C": 11.3, "notes_on_the_results": {"doubts": ["By r²SCAN+rVV10 at 250 °C its product mostly falls back, so its rate rests on the assumed further step, and would be higher if that is quicker, as when its parts move apart on the metal or one of them desorbs."]}}, "other_reactions": [{"equation": "[C₂H₅O]* + Ru(dmbd)(CO)₃ → [C₂H₅O]Ru(dmbd)(CO)₂* + CO, where the inhibitor's group is in square brackets", "doubts": ["Its way in between the inhibitors wasn't followed all the way from the gas, and may have a higher point.", "Some of these results are doubtful; see the notes after them."], "r²SCAN+rVV10": {"reaction_energy_with_the_by_product_in_the_gas_eV": 1.39}, "notes_on_the_results": {"doubts": ["Its saddle wasn't followed down to the reactants and the products.", "In the learned potential its products didn't keep the equation's bonds while they lay together on the surface, so only their energy apart is given."]}}]}, "Si₃N₄": "It wasn't calculated, since this layer isn't shown to stay at any of these temperatures, by any of the methods."}, "comparison": {"about": "These are calculated steps on ideal slabs, and no forecast of whether or where a film grows, even where the methods agree. A rule that we built on such steps called 22 of 50 published cases of selective deposition rightly (44%), where always saying “no selectivity” gets 25. What follows comes from the same states as the rates above. The precursor's uptake is how often an empty site gains it for at least a second. Where the bound molecule stays that long, every collision is assumed to count, less any that a calculated saddle before that state turns back. Otherwise it's the collisions times the chance of its likeliest reaction that leaves its central atom there. It has a range where a product can fall back or carry that atom off, or where the whole molecule, if it ignored its neighbours, would fill most sites but leaves within a second, as the further step that uses that state up takes a second or no time. Where r²SCAN+rVV10 has a by-product leave within that second, its calculated exit is the further step, and gives no range. By our own criterion the inhibitor stays where a lone molecule takes the layer's form within 100 s at 100 Pa, and then can't return to the gas within a second. A form that loses an H to a metal, or an acidic one to a bare metallic nitride's N or a metal's adsorbed O (whose hop to the metal is assumed), stays instead unless it's over 0.2 eV uphill in free energy, with that H adsorbed or gone as H₂ at 0.1 Pa, and always where we lack the H's energy. The layer is then taken to be complete, unless heat removes one of its molecules, or takes one over the top of a scission on a metal (other than a β hydrogen's), within a second, which may only thin it, and the precursor then has no rate. Nor has it where a form that wouldn't last crosses such a top, or loses one of two fragments other than H, sooner than it returns to the gas. Otherwise, where no form stays the surface is taken to be clean, though a few molecules may still break there, and where only another form does, whose layer wasn't calculated, the precursor has no rate. A layer is full by our own cut-off on what a further molecule gains, and a missing molecule's site is as it was before the inhibitor came. Further bonds, cross-links and reactions of a molecule's leftover ligands are left out, and only a few sorts of loss were searched. A form that has given off a by-product is assumed not to return, though on a hydroxylated oxide it might, by taking a neighbouring OH's proton.", "the_inhibitor's_fate": {"TiN(100)": {"r²SCAN+rVV10": ["stays", "stays", "stays"], "rev-vdW-DF2": ["stays", "stays", "stays"], "optB88-vdW": ["stays", "stays", "stays"]}, "Si₃N₄": {"r²SCAN+rVV10": ["doesn't stay by the paths that were found", "doesn't stay by the paths that were found", "doesn't stay by the paths that were found"], "rev-vdW-DF2": ["doesn't stay by the paths that were found", "doesn't stay by the paths that were found", "doesn't stay by the paths that were found"], "optB88-vdW": ["doesn't stay by the paths that were found", "doesn't stay by the paths that were found", "doesn't stay by the paths that were found"], "HSE06-D3(BJ)": ["doesn't stay by the paths that were found", "doesn't stay by the paths that were found", "doesn't stay by the paths that were found"], "ωB97M-V": ["doesn't stay by the paths that were found", "doesn't stay by the paths that were found", "doesn't stay by the paths that were found"]}}, "log10_of_the_precursor's_uptake_on_TiN(100)_over_that_on_Si₃N₄": {"without the inhibitor": {"rev-vdW-DF2": ["15.7 to 17.1", "12.1 to 13.4", "9.7 to 10.9"], "optB88-vdW": [14.2, 12.3, 10.6]}}, "at_250_C": {"the inhibitor": "By r²SCAN+rVV10, on TiN(100) the inhibitor stays, and on Si₃N₄ it doesn't stay by the paths that were found. On TiN(100) the layer's form lasts only if the H that it loses is carried off. On Si₃N₄ the inhibitor would react in about 10^3.8 s, so a longer dose or a slightly lower barrier would leave some of it. ", "without the inhibitor": "By r²SCAN+rVV10, on TiN(100) the precursor is taken up by reacting (Ru(dmbd)(CO)₃ → Ru(CO)₃* + dmbd*), at very roughly 10^4 s⁻¹. On TiN(100) the top is no saddle, so the rate is rough. On Si₃N₄ the precursor is taken up by reacting (Ru(dmbd)(CO)₃ → Ru(dmbd)(CO)₂* + CO), at under 10^-10 s⁻¹. Its calculated uptake is at least tenfold faster on TiN(100) by all 3 methods."}}, "run_times": {"about": "Measured hours of all the calculations that this pair draws on, most of which other records share. A card is a GPU.", "programs": ["dft", "dft", "PET-MAD-S 1.6.0", "dft-python", "simple-dftd3 1.7"], "r²SCAN+rVV10": {"core_hours": 2883.47, "card_hours": 0.53}, "rev-vdW-DF2": {"core_hours": 211.6}, "optB88-vdW": {"core_hours": 281.88}, "HSE06-D3(BJ)": {"core_hours": 1.66, "card_hours": 0.13}, "ωB97M-V": {"core_hours": 4.03, "card_hours": 0.26}, "searches, and other runs": {"core_hours": 1067.29, "card_hours": 0.33}}}